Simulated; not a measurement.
{"formula": "AlSiP", "space_group": "R3m", "property": "Seebeck coefficient against doping and temperature", "of": {"carriers": "holes"}, "method": {"name": "Boltzmann equation at a constant relaxation time, on HSE06's bands with spin–orbit coupling, as our own script fitted them to its levels and r²SCAN's", "program": "The DFT code and BoltzTraP2 26.3.1", "known_error": "In our only tests with gaps over 1 eV in r²SCAN, on three oxides and TiCoSb, whose gaps reach 2.2 eV, it fell short of all 14 measured coefficients, typically by a third. Our checks add no k-points between the lines that a note describes, so a value can occasionally be off by several times what they show, above all where many bands cross near an edge, as in a supercell."}, "notes": ["Each mass is that of one parabolic band with as many holes and the same conductivity or Seebeck coefficient.", "The values without an axis are for grains of all orientations side by side.", "While one sign of carrier conducts, the coefficient depends on how the relaxation time changes with energy, and not on its length. The second set of values has scattering in proportion to the density of states, which in doped crystals missed measurements by more, nearly always falling short, and sometimes had the wrong sign.", "The highest power factor is sought among the dopings of 10¹⁷ to 10²¹ per cm³ that give the coefficient the carriers' own sign, and leave the Fermi level within 0.5 eV of the gap.", "Doping only moves the Fermi level in the static crystal's bands, which is crude at 10²¹ per cm³. Phonon drag and polarons are left out, and whether the crystal can be so doped or so heated isn't calculated.", "The remaining notes are on the crystal's structure and ground state.", "The gap in r²SCAN is typically 20 to 30% too narrow, by our tests."], "values": {"net_doping_per_cm3": [1e+18, 1e+19, 1e+20, 1e+21], "seebeck_coefficient_microvolt_per_K": {"300 K": [489, 298, 133, 30], "600 K": [591, 394, 205, 61], "900 K": [644, 446, 252, 91]}, "seebeck_coefficient_with_scattering_by_density_of_states_microvolt_per_K": {"300 K": [395, 212, 85, 12], "600 K": [521, 326, 154, 32], "900 K": [584, 388, 201, 53]}, "seebeck_coefficient_by_axis_microvolt_per_K": {"a": {"300 K": [491, 301, 136, 26], "600 K": [594, 397, 207, 54], "900 K": [643, 445, 250, 82]}, "c": {"300 K": [471, 277, 104, 79], "600 K": [565, 368, 184, 123], "900 K": [651, 454, 270, 156]}}, "conductivity_over_relaxation_time_1e18_per_ohm_m_s": {"300 K": [0.047, 0.46, 4.6, 38], "600 K": [0.045, 0.45, 4.4, 37], "900 K": [0.043, 0.43, 4.2, 37]}, "conductivity_over_relaxation_time_by_axis_1e18_per_ohm_m_s": {"a": {"300 K": [0.062, 0.61, 6.2, 52], "600 K": [0.061, 0.61, 6.1, 50], "900 K": [0.058, 0.58, 5.8, 48]}, "c": {"300 K": [0.017, 0.16, 1.4, 9.7], "600 K": [0.013, 0.13, 1.2, 11], "900 K": [0.012, 0.12, 1.1, 13]}}, "undoped_seebeck_coefficient_microvolt_per_K": {"900 K": -337}, "undoped_seebeck_coefficient_with_scattering_by_density_of_states_microvolt_per_K": {"900 K": 29}, "undoped_seebeck_coefficient_by_axis_microvolt_per_K": {"a": {"900 K": -345}, "c": {"900 K": -249}}, "undoped_conductivity_over_relaxation_time_1e18_per_ohm_m_s": {"900 K": 0.00032}, "undoped_conductivity_over_relaxation_time_by_axis_1e18_per_ohm_m_s": {"a": {"900 K": 0.00044}, "c": {"900 K": 8.1e-05}}, "undoped_carriers_of_each_sign_per_cm3": {"900 K": 2800000000000000.0}, "fermi_level_below_the_valence_band_top_eV": {"300 K": [-0.07, -0.01, 0.08, 0.33], "600 K": [-0.21, -0.09, 0.05, 0.32], "900 K": [-0.37, -0.19, 0.0, 0.31]}, "conductivity_mass_in_electron_masses": {"300 K": [0.6, 0.61, 0.61, 0.75], "600 K": [0.63, 0.63, 0.64, 0.75], "900 K": [0.66, 0.66, 0.67, 0.77]}, "seebeck_mass_in_electron_masses": {"300 K": [0.97, 1.0, 1.1, 1.0], "600 K": [1.1, 1.1, 1.1, 1.0], "900 K": [1.1, 1.1, 1.1, 1.1]}, "highest_power_factor_over_relaxation_time_1e10_W_per_m_K2_s": {"300 K": 8.2, "600 K": 20, "900 K": 34}, "doping_at_that_power_factor_per_cm3": {"300 K": 1e+20, "600 K": 2e+20, "900 K": 4e+20}, "seebeck_coefficient_at_that_power_factor_microvolt_per_K": {"300 K": 121, "600 K": 148, "900 K": 151}, "gap_of_these_bands_eV": 1.73}, "structure": {"cell": {"a": 3.856, "c": 28.693}, "sites": [["Al", "3a", 0, 0, 0], ["Al", "3a", 0, 0, 0.4445], ["Si", "3a", 0, 0, 0.2194], ["Si", "3a", 0, 0, 0.9133], ["P", "3a", 0, 0, 0.1397], ["P", "3a", 0, 0, 0.3623]], "relaxed_in": "r²SCAN", "starting_structure": "a calculated one from the Alexandria database"}, "ground_state": {"method": "r²SCAN", "program": "dft", "energy_above_hull_meV_per_atom": 61, "magnetic_order": "none"}, "notes_on_the_results": {"notes": ["The bands are r²SCAN's, corrected by a fit to HSE06's own levels at 58 k-points. Near the edges the fit misses a point that is left out of it by about 1 meV, on average.", "The bands have a gap of 1.73 eV, against a gap of 1.36 eV in r²SCAN with spin–orbit coupling.", "Within 0.3 eV of their top, the valence bands have maxima at Γ (one valley) and at Γ (one valley, 0.04 eV lower).", "The sums count the calculated bands' states within 1.2 eV of the band edges, with BoltzTraP2's limit on the Fermi function's argument (fd._FD_XMAX) set to 60. For the second set, our script finds the mean squared velocity at each energy in bins of 0.005 meV, on up to eight randomly shifted k-meshes.", "BoltzTraP2 interpolated the bands from 705 k-points that symmetry leaves distinct, and misses further points near the edges by about 1 meV. The crystal's lattice planes lie up to 9.6 Å apart, so each k-point near a band edge was put on a line of 12 across the zone, at right angles to those planes. As a check, the sums were repeated with lines of half as many, and with a Fourier series that is smoother from one line to the next, each time with other random shifts. That changes the given tables of Seebeck coefficients and conductivities by 3% or less, with a coefficient's size taken as at least 86 μV/K and at most 500.", "The undoped values hang on the gap, and the coefficient above all on the assumption that electrons and holes have the same relaxation time. At 900 K the two sets disagree even in its sign, so the bands alone don't settle it. At 900 K they hold only for a perfect crystal, since a real one's defects can outnumber so few carriers. At 300 and 600 K so few carriers cross the gap that they aren't given."]}, "run_times": {"this_property": ["r²SCAN+SOC single point with band energies, 3 runs (6 atoms, 100 k-points): from 7 s (bands at 49 k-points) to 17 s (bands at 234 k-points) on 16 vCPUs (AMD EPYC), summing to 38 s.", "r²SCAN+SOC single point with band energies (6 atoms, 100 k-points, bands at 10 k-points): 9 s on 4 vCPUs (AMD EPYC).", "Gaussian-process model of a hybrid's correction to the bands, 3 runs: 2 to 3 s each on 4 vCPUs (AMD EPYC), summing to 8 s.", "HSE06+SOC single point with band energies, 2 runs (6 atoms, 64 k-points, light settings): 58 s (bands at 20 k-points) and 84 s (bands at 28 k-points) on 16 vCPUs (AMD EPYC).", "r²SCAN+SOC single point with band energies, 2 runs (6 atoms, 100 k-points): 20 s (bands at 163 k-points) and 22 s (bands at 164 k-points) on 16 vCPUs (Intel Xeon).", "BoltzTraP2, band interpolation and Boltzmann transport, 3 runs (6 atoms, 16 bands): from 26 s to 30 s (both of those: 705 irreducible k-points) on 4 vCPUs (AMD EPYC), summing to 85 s.", "BoltzTraP2, band interpolation and search for valleys (6 atoms, 16 bands, 384 irreducible k-points): 7 s on 4 vCPUs (AMD EPYC).", "Together these used 66 vCPU-minutes."]}}